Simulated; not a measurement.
{"formula": "Zn2Sn2SbP3", "space_group": "C2", "property": "effective masses", "method": {"name": "r²SCAN+rVV10 without spin–orbit coupling or phonons, as the bare bands' conductivity masses, averaged over each edge's carriers at 300 K", "program": "The DFT code and BoltzTraP2 26.3.1", "known_error": "In our tests against HSE06 with spin–orbit coupling, r²SCAN's mean masses were 8% off for the electrons of 12 semiconductors and 13% off for the holes of nine, which were mostly too light."}, "notes": ["A carrier's mass is the harmonic mean over directions.", "The distance to the next band is the least at one k-point, among the states within 0.1 eV of the edge.", "Spin–orbit coupling on its heavy atoms can change the masses markedly.", "The remaining notes are on the crystal's structure and ground state.", "Without spin–orbit coupling, a narrow gap in r²SCAN+rVV10 of a compound of Sb, Te, Hg or Tl can be too wide as well as too narrow."], "values": {"electron_mass_mₑ": 0.1, "electron_masses_by_direction_mₑ": {"at 20° from a": 0.087, "along b": 0.1, "at 20° from the normal to the ab plane": 0.12}, "electron_density_of_states_mass_mₑ": 0.09, "effective_density_of_conduction_states_at_300_K_per_cm3": 6.7e+17, "conduction_bottom_at": "Γ", "distance_to_the_next_conduction_band_eV": 0.61, "hole_mass_mₑ": 0.3, "hole_masses_by_direction_mₑ": {"at 19° from a": 0.14, "along b": 0.39, "at 19° from the normal to the ab plane": 1.6}, "hole_density_of_states_mass_mₑ": 0.51, "effective_density_of_valence_states_at_300_K_per_cm3": 9.1e+18, "valence_top_at": "Γ", "distance_to_the_next_valence_band_eV": 0.04}, "structure": {"cell": {"a": 12.957, "b": 5.784, "c": 5.799, "beta": 116.56}, "sites": [["Zn", "4c", 0.1353, 0, 0.8619], ["Sn", "4c", 0.1284, 0.5349, 0.3912], ["Sb", "2a", 0, 0.2332, 0], ["P", "2b", 0, 0.7947, 0.5], ["P", "4c", 0.25, 0.2703, 0.7678]], "relaxed_in": "r²SCAN+rVV10", "starting_structure": "a calculated one from the Open Quantum Materials Database"}, "ground_state": {"method": "r²SCAN+rVV10", "program": "dft", "energy_above_hull_meV_per_atom": 32, "magnetic_order": "none"}, "run_times": {"this_property": ["r²SCAN+rVV10 single point with band energies, 5 runs (8 atoms, 128 k-points): from 7 s (bands at 72 k-points) to 14 s (bands at 300 k-points) on 16 vCPUs (AMD EPYC), summing to 55 s.", "r²SCAN+rVV10 single point with band energies (8 atoms, 128 k-points, bands at 14 k-points): 10 s on 4 vCPUs (AMD EPYC).", "BoltzTraP2, band interpolation and Boltzmann transport (8 atoms, 5 bands, 614 irreducible k-points): 34 s on 4 vCPUs (AMD EPYC).", "Together these used 18 vCPU-minutes."]}}